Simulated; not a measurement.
{"formula": "BeB12C2", "space_group": "R-3m", "property": "surface energy and band edges", "of": {"face": "(1 0 -1 1)", "terminations": ["4 B, with 2 B at 0.89 Å beneath it as cut", "2 B, with 2 B at 0.58 Å and C at 0.76 Å beneath it as cut"]}, "method": {"name": "r²SCAN on a slab", "program": "dft"}, "notes": ["The cut breaks 40.5 B–B (1.77 to 1.84 Å) bonds per nm², for the two new faces together.", "The slab's two sides differ, so its energy and stress are their means, and any pair of numbers is in the order of the terminations.", "The slab is bare and stoichiometric. A learned potential (PET-OMat) chose its cut and starting positions, from which r²SCAN relaxed it, with its middle held.", "The remaining notes are on the crystal's structure and ground state.", "r²SCAN can choose the wrong magnetic order, or give one to a crystal that really has none."], "caution": "Some of these results are doubtful; see the notes after them.", "structure": {"cell": {"a": 5.594, "c": 12.324}, "sites": [["Be", "3a", 0, 0, 0], ["B", "18h", 0.1097, 0.8903, 0.3872], ["B", "18h", 0.1612, 0.8388, 0.1422], ["C", "6c", 0, 0, 0.1349]], "relaxed_in": "r²SCAN", "starting_structure": "a calculated one from the Materials Project", "slab": {"atoms": 150, "thickness_A": 22.5, "surface_cell": {"a": 5.59, "b": 8.83, "gamma": 90.0}}}, "values": {"mean_surface_energy_J_per_m2": null, "ionisation_energy_eV": null, "electron_affinity_eV": null}, "ground_state": {"method": "r²SCAN", "program": "dft", "energy_above_hull_meV_per_atom": 97, "magnetic_order": "antiferromagnetic"}, "notes_on_the_results": {"notes": ["More than 3.5 Å below the face, neighbouring atoms move 1.1 Å against each other as the slab relaxes, so it may no longer be a piece of this crystal. So its figures are unreliable, and none is given as a value.", "The remaining notes are on the crystal's structure and ground state.", "In r²SCAN, a gap as narrow as this crystal's is often half the real one, or less."], "on_the_method": {"known_error": "None applies, since it gives no value."}}, "run_times": {"this_property": ["The learned potential PET-OMat, first guess at the structure, which DFT may not use (30 atoms): 10 s on 4 vCPUs (AMD EPYC).", "The learned potential PET-OMat, screening and relaxations of candidate slabs, 4 runs: from 1.8 min (at most 96 atoms, 1 face) to 14 min (at most 200 atoms, 6 faces) on 16 vCPUs (AMD EPYC), summing to 28 min.", "r²SCAN single point, 20 runs (spin-polarised): from 7 s (30 atoms, 180 k-points) to 16 min (150 atoms, 70 k-points, cell with vacuum) on 16 vCPUs, summing to 1.7 h.", "r²SCAN relaxation in a fixed cell, 11 runs (spin-polarised, cell with vacuum): from 12 s (60 atoms, 16 k-points, 5 steps) to 16 min (180 atoms, 21 k-points, 16 steps) on 16 vCPUs, summing to 52 min.", "HSE06 single point with band energies (30 atoms, 32 k-points, bands at 7 k-points, spin-polarised): 24 s on 16 vCPUs (AMD EPYC 9R45).", "r²SCAN single point with band energies (30 atoms, 32 k-points, bands at 1 k-point, spin-polarised): 13 s on 4 vCPUs (Intel Xeon).", "r²SCAN single point with band energies (30 atoms, 108 k-points, bands at 1 k-point, spin-polarised): 4 s on 16 vCPUs (AMD EPYC).", "HSE06 single point, 3 runs (spin-polarised, cell with vacuum): from 2.4 min (60 atoms, 9 k-points) to 22 min (120 atoms, 8 k-points) on 16 vCPUs (Intel Xeon), summing to 45 min.", "Together these used 60 vCPU-hours.", "These runs were for 4 cuts of its faces together."]}}